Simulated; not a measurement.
{"formula": "SrPdSnGe2", "space_group": "I4mm", "property": "surface energy and work function", "of": {"face": "(0 0 1)", "terminations": ["half a plane of Sr, with Sn at 1.07 Å beneath it as cut", "half a plane of Sr, with Pd at 1.58 Å beneath it as cut"]}, "method": {"name": "r²SCAN on a slab", "program": "dft", "known_error": "In our r²SCAN tests, work functions were 0.2 eV too low on average and up to 0.7 (37 faces of 16 crystals), and five elements' mean surface energies within 21% of measurement; compounds' are untested."}, "notes": ["The surface stress is rough: in our test on one face of a metal, it went from 0.8 to 1.9 N/m with the mesh and the thickness.", "The cut leaves half of one plane on each side, and a face that ends in a whole plane can have very different values.", "The cut breaks 18.5 Sr–Ge (3.46 to 3.55 Å), 11.6 Sr–Pd (3.65 to 3.66 Å), 9.3 Sr–Sn (3.46 Å) and 4.6 Pd–Sn (2.65 Å) bonds per nm², for the two new faces together.", "The slab's two sides differ, so its energy and stress are their means, and any pair of numbers is in the order of the terminations.", "The slab is bare and stoichiometric. A learned potential (PET-OMat) chose its cut and starting positions, from which r²SCAN relaxed it, with its middle held. A reconstruction may have been missed, and no other thickness was tried.", "The values leave out spin–orbit coupling."], "values": {"mean_surface_energy_J_per_m2": 0.85, "work_function_eV": [2.95, 2.01], "mean_tensile_surface_stress_averaged_over_directions_N_per_m": 0.3, "outer_atoms_move_out_from_slab_middle_A": [{"Sr": -0.35}, {"Sr": -0.49}]}, "structure": {"cell": {"a": 4.649, "c": 10.48}, "sites": [["Sr", "2a", 0, 0, 0], ["Pd", "2a", 0, 0, 0.3496], ["Sn", "2a", 0, 0, 0.6025], ["Ge", "4b", 0, 0.5, 0.2554]], "relaxed_in": "r²SCAN", "starting_structure": "a calculated one from the Open Quantum Materials Database", "slab": {"atoms": 30, "thickness_A": 15.7, "surface_cell": {"a": 6.58, "b": 6.58, "gamma": 90.0}}}, "ground_state": {"method": "r²SCAN", "program": "dft", "energy_above_hull_meV_per_atom": 31, "magnetic_order": "none"}, "notes_on_the_results": {"notes": ["Another cut of this face gives 0.86 J/m², as the mean of its two sides."]}, "run_times": {"this_property": ["The learned potential PET-OMat, first guess at the structure, which DFT may not use (5 atoms): 8 s on 4 vCPUs (AMD EPYC).", "The learned potential PET-OMat, screening and relaxations of candidate slabs, 4 runs (at most 112 atoms): from 31 s (1 face) to 3.5 min (12 faces) on 16 vCPUs (AMD EPYC), summing to 5.3 min.", "r²SCAN relaxation in a fixed cell, 5 runs (cell with vacuum): from 25 s (15 atoms, 64 k-points, 4 steps) to 2.8 min (40 atoms, 32 k-points, 5 steps) on 16 vCPUs, summing to 5.4 min.", "r²SCAN single point, 7 runs: from 27 s (5 atoms, 2,016 k-points) to 86 s (40 atoms, 60 k-points, cell with vacuum) on 16 vCPUs (AMD EPYC), summing to 5.0 min.", "r²SCAN single point, 3 runs: from 83 s (15 atoms, 144 k-points, cell with vacuum) to 1.8 min (5 atoms, 2,304 k-points) on 4 vCPUs (Intel Xeon), summing to 4.6 min.", "Together these used 4.5 vCPU-hours.", "These runs were for 5 cuts of its faces together."]}}